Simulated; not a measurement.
{"formula": "BaPtAs", "space_group": "P2_13", "property": "Raman spectrum", "method": {"name": "harmonic modes at Γ, from force constants by displacements in r²SCAN+rVV10", "program": "The DFT code, with our own scripts for the modes and their symmetries", "known_error": "In our tests on 8 metals, half of 23 measured Raman lines were met within 2.1%, but three were 13 to 15% off."}, "notes": ["Only a few kinds of bond are examined in naming a mode's motion, so it may also stretch others.", "The lines' areas aren't calculated.", "The k-points can move a metal's low modes far: in our tests a denser mesh raised one by half in one metal, and made a large imaginary one real in another.", "The values leave out spin–orbit coupling."], "caution": "Some of these results are doubtful; see the notes after them.", "structure": {"cell": {"a": 6.728}, "sites": [["Ba", "4a", 0.1132, 0.1132, 0.1132], ["Pt", "4a", 0.4034, 0.4034, 0.4034], ["As", "4a", 0.8287, 0.8287, 0.8287]], "relaxed_in": "r²SCAN+rVV10", "starting_structure": "a calculated one from the Materials Project"}, "values": {"lines_allowed_by_symmetry": 14, "strongest_line_cm-1": null, "strongest_line_percent_of_area": null, "strongest_line_efficiency_1e-9_per_cm_per_sr": null, "total_efficiency_1e-9_per_cm_per_sr": null, "lines": [{"frequency_cm-1": 53, "symmetry": "E", "kinetic_energy_and_motion": "Pt 62%, As 19%, Ba 18%"}, {"frequency_cm-1": 64, "symmetry": "A", "kinetic_energy_and_motion": "Pt 96%"}, {"frequency_cm-1": 70, "symmetry": "T", "kinetic_energy_and_motion": "Ba 42%, Pt 37%, As 21%"}, {"frequency_cm-1": 73, "symmetry": "A", "kinetic_energy_and_motion": "Ba 95%"}, {"frequency_cm-1": 88, "symmetry": "E", "kinetic_energy_and_motion": "Ba 80%, Pt 18%"}, {"frequency_cm-1": 88, "symmetry": "T", "kinetic_energy_and_motion": "Pt 55%, Ba 44%"}, {"frequency_cm-1": 89, "symmetry": "T", "kinetic_energy_and_motion": "Ba 49%, Pt 48%"}, {"frequency_cm-1": 99, "symmetry": "T", "kinetic_energy_and_motion": "Ba 83%"}, {"frequency_cm-1": 111, "symmetry": "T", "kinetic_energy_and_motion": "Pt 64%, Ba 31%"}, {"frequency_cm-1": 132, "symmetry": "A", "kinetic_energy_and_motion": "As 98%"}, {"frequency_cm-1": 139, "symmetry": "T", "kinetic_energy_and_motion": "As 73%, Ba 17%"}, {"frequency_cm-1": 216, "symmetry": "T", "kinetic_energy_and_motion": "As 95%; stretches Pt–As"}, {"frequency_cm-1": 235, "symmetry": "T", "kinetic_energy_and_motion": "As 79%, Pt 20%; stretches Pt–As"}, {"frequency_cm-1": 236, "symmetry": "E", "kinetic_energy_and_motion": "As 79%, Pt 20%; stretches Pt–As"}], "optical_modes_by_where_symmetry_allows_them": {"Raman": "3A + 3E", "Raman and infrared": "8T"}}, "ground_state": {"method": "r²SCAN+rVV10", "program": "dft", "energy_above_hull_meV_per_atom": 0, "magnetic_order": "none"}, "notes_on_the_results": {"notes": ["In r²SCAN+rVV10 the crystal has no gap, so any laser would be in resonance.", "A separate calculation of its harmonic spectrum, by frozen waves, found no imaginary mode at its own wavevectors.", "The remaining notes are on the crystal's structure and ground state.", "Only estimates put some other structures of this formula higher, so one may still be lower. They rest partly on a stored DFT result in the DFT code's r²SCAN, shifted by a fit to the scale of the DFT code's r²SCAN+rVV10, and partly on a structure that a learned potential relaxed, and DFT didn't."]}, "run_times": {"this_property": ["r²SCAN+rVV10 finite-difference Γ-point phonons with their ground state (12 atoms, 432 k-points): 6.7 min on 16 vCPUs (AMD EPYC)."]}}